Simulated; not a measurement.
{"fragment": "NO", "formula": "NO", "face": "Al₃Ta(110)", "about": "Part of a network of reactions for the thermal atomic layer deposition of Al3Ta on itself. The slab was cut from the crystal at rev-vdW-DF2's lattice (a = 3.846, c = 8.550 Å), and is 8.1 Å thick, with its lowest 57% of atoms held and Al outermost. In rev-vdW-DF2 it had the lowest surface energy of 23 endings of 9 low-index faces that aren't polar, each in its smallest cell, at chemical potentials midway between those of the film's equilibria with its two neighbouring solids. In rev-vdW-DF2's tests of this slab with Cl, CO and an adatom, a finer k-mesh than the energies' moved an energy of adsorption by up to 0.01 eV (0.7%), a wider cell (where the site was the same) by 0.01 eV (0.6%), and more held layers by 0.04 eV (2.3%), where the percentages are of those energies' mean size.", "method": "Plane-wave PAW DFT. rev-vdW-DF2 made the structures and vibrations, from starts that learned potentials proposed, and r²SCAN+rVV10, optB88-vdW and RPBE are single points on those structures. optB88-vdW is close kin to rev-vdW-DF2, so their agreement shows little, and RPBE has no dispersion, so it binds large fragments too weakly. A star marks what is adsorbed. Each fragment is alone in its cell on a clean face, where a film that grows is crowded and rough. Energies are electronic, with no zero-point energy unless they say so. The slab is Al66Ta18, with its lowest 48 atoms held, in a cell of 1.40 nm² by 22.5 Å, with a dipole correction. Its k-mesh is 2×2 shifted for structures and 3×3 for energies, which are extrapolated from a Gaussian smearing of 0.2 eV. Each energy had a search for lower electronic states. rev-vdW-DF2's also tested for a magnet, and the other methods have spin only where it found one. Free molecules and solids were relaxed in rev-vdW-DF2 too, in cells and meshes of their own, and each method has one cutoff for them and the slab. Atoms count as bonded within 1.22 times the sum of their covalent radii plus 0.1 Å, and hollows of different stacking aren't told apart. Wavenumbers are with the slab held still, so by the reduced mass the stretch of a bond to one of its atoms is too low, by up to about half where that atom is much the lighter.", "search": "The learned potential PET-MAD relaxed 40 starts, which were made by docking it at random sites. It then tried 16 changes to the lowest. Another learned potential relaxed 48 more starts. DFT relaxed 3 of the proposed structures.", "known_errors": ["Against 9 binding energies of H, O and small molecules on Ru, Rh and Ir, derived from measurements, the mean absolute error was 0.33 eV (29% of the mean size) in rev-vdW-DF2, 0.49 (43%) in r²SCAN+rVV10, 0.33 (29%) in optB88-vdW and 0.29 (25%) in RPBE. In rev-vdW-DF2, all of them were too strong. RPBE's error is mostly that of NH₃ and two alkanes, which it binds too weakly or not at all. In rev-vdW-DF2, 7 differences between them of over 0.2 eV (0.61 on average) were 25% off, and 100% had the right sign. So rev-vdW-DF2 missed our pass mark (0.2 eV and 25%, with differences under 50% off and 85% right in sign). Trends between faces are barely tested. No measured case had a halogen, a precursor or a large ligand, or was on Mo or a compound.", "A random 75 early fragments were searched again, about three times as hard and from another seed. In rev-vdW-DF2 that found a state over 0.1 eV lower (3% of a mean formation energy) in 6 of them, by at most 0.8 eV. The larger ones among them had had about 50 to 65 starts on PET-MAD, where later ones have 112."], "first_starts_that_became_something_else_on_PET-MAD": {"N* + O*": 17}, "adsorption_energy_eV": {"reaction": "NO(g) → NO*", "unpaired_electrons_in_the_gas": 1, "rev-vdW-DF2": -2.57, "r²SCAN+rVV10": -2.5, "optB88-vdW": -2.66, "RPBE": -1.79, "range": "0.87 eV, 37% of their mean size (0.16 eV without RPBE)", "signs": "agree"}, "formation_energy_eV": {"reaction": "NH3(g) + H2O(g) → NO* + 2.5 H2(g)", "rev-vdW-DF2": 1.64, "r²SCAN+rVV10": 1.95, "optB88-vdW": 1.44, "RPBE": 2.31, "range": "0.87 eV, 47% of their mean size (0.51 eV without RPBE)", "signs": "agree"}, "desorption": {"about": "Whole, by detailed balance with an ideal gas, assuming that every collision sticks with no barrier, on 15 sites a nm². It may react sooner. The adsorbate's atoms vibrate harmonically on a rigid slab, with imaginary modes and those under 50 cm⁻¹ raised to that, which understates the entropy of what is loosely bound.", "°C": [200, 300, 400], "rev-vdW-DF2_zero_point_change_on_adsorbing_eV": 0.05, "free_energy_of_adsorption_at_10_Pa_eV": {"rev-vdW-DF2": [-1.32, -1.06, -0.8], "r²SCAN+rVV10": [-1.25, -0.99, -0.73], "optB88-vdW": [-1.41, -1.15, -0.89], "RPBE": [-0.53, -0.27, -0.01]}, "log10_rate_constant_per_s": {"rev-vdW-DF2": [-9.9, -5.2, -1.9], "r²SCAN+rVV10": [-9.1, -4.6, -1.4], "optB88-vdW": [-10.8, -6.0, -2.6], "RPBE": [-1.5, 1.7, 4.0], "range": [9.3, 7.7, 6.6], "range_without_RPBE": [1.7, 1.4, 1.2]}}, "in_rev-vdW-DF2": {"bonded": "N to 2 Al and 1 Ta; O to 1 Al", "bonds_to_the_slab_Å": {"N1–Al(s)": [1.85, 2.04], "N1–Ta(s)": [2.07], "O2–Al(s)": [1.78]}, "own_bonds_Å": {"N1–O2": 1.46}, "bader_charge_e": "not given, as its basins were doubtful", "work_function_eV": {"clean": 4.01, "with_it": 4.35}, "d_band_centre_of_the_bonded_atoms_when_clean_eV": 0.47, "largest_move_of_a_slab_atom_Å": 0.29, "wavenumbers_cm-1": "174 276 357 496 549 820", "poses_and_their_eV_above_it_on_the_structures_mesh": [["N to 2 Al and 1 Ta; O to 1 Al", 0.0], ["N to 2 Al and 1 Ta; O to 1 Ta", 0.12], ["N to 2 Al; O to 1 Al and 1 Ta", 0.4]], "structure_Å": "N1 0.00 0.00 0.61; O2 0.99 0.32 1.63; Ta(s) 0.13 -1.11 -1.14; Al(s) -1.43 1.06 0.08; Al(s) 1.68 1.07 0.18"}, "run_times": ["a search for a fragment's poses with the learned potential PET-MAD (86 atoms): 167 s on 16 vCPUs (AMD EPYC).", "relaxations with a learned potential, and not DFT (86 atoms): 10 s on one shared H100.", "rev-vdW-DF2 relaxation of a slab, 4 runs (84 to 86 atoms): 35 to 471 s each on 16 vCPUs (AMD EPYC, Intel Xeon).", "rev-vdW-DF2 single point on a slab, with a search for lower electronic states, 3 runs (84 to 86 atoms): 15 to 217 s each on 16 vCPUs (AMD EPYC).", "r²SCAN+rVV10 single point on a slab, with a search for lower electronic states, 2 runs (84 to 86 atoms): 89 to 237 s each on 16 vCPUs (AMD EPYC).", "optB88-vdW single point on a slab, with a search for lower electronic states, 2 runs (84 to 86 atoms): 43 to 96 s each on 16 vCPUs (AMD EPYC, Intel Xeon).", "RPBE single point on a slab, with a search for lower electronic states, 2 runs (84 to 86 atoms): 25 to 41 s each on 16 vCPUs (AMD EPYC, Intel Xeon).", "rev-vdW-DF2 force constants of an adsorbate by finite differences in the DFT code (86 atoms): 466 s on 16 vCPUs (Intel Xeon)."]}